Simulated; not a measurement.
{"formula": "KH3Se2O6", "space_group": "Pbcn", "property": "Bader charges", "method": {"name": "r²SCAN+rVV10, with Bader's analysis of the density", "program": "our DFT code", "known_error": "In our tests on over 100 crystals, our DFT code's and VASP's mean charges of an element differed by 0.01 e in the median, and by about 0.3 e at most, in perchlorates, where our DFT code's match a calculation with all the electrons."}, "notes": ["A Bader charge is not an oxidation state: in a salt it's usually smaller, and in an alloy it also counts how the atoms share the space.", "Our own script averages the atoms' charges, and gives any maximum of the density on a bond between two like atoms of a non-metal or metalloid to those atoms.", "The remaining notes are on the crystal's structure and ground state.", "The gap in r²SCAN+rVV10 is typically 20 to 30% too narrow, by our tests."], "structure": {"cell": {"a": 15.927, "b": 6.075, "c": 6.246}, "sites": [["K", "4c", 0, 0.1815, 0.25], ["H", "4c", 0, 0.62, 0.25], ["H", "8d", 0.1751, 0.0649, 0.5356], ["Se", "8d", 0.1505, 0.3208, 0.7971], ["O", "8d", 0.0638, 0.3894, 0.6443], ["O", "8d", 0.1124, 0.1091, 0.9359], ["O", "8d", 0.2103, 0.1889, 0.5973]], "relaxed_in": "r²SCAN+rVV10", "starting_structure": "a calculated one from the Materials Project"}, "values": {"mean_charges_e": {"K": 0.88, "H": 0.65, "Se": 2.09, "O": -1.17}, "mean_basin_volumes_Å3": {"K": 18.9, "H": 1.3, "Se": 15.3, "O": 16.2}}, "ground_state": {"method": "r²SCAN+rVV10", "program": "our DFT code", "energy_above_hull_meV_per_atom": 0, "magnetic_order": "none"}, "run_times": {"this_property": ["Our DFT code, r²SCAN+rVV10 single point with Bader charges (48 atoms, 60 k-points): 24 s on 16 vCPUs (AMD EPYC)."]}}